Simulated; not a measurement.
{"series": "on α-cristobalite SiO₂(101) with 4.9 single silanols per nm²: a precursor of Al binds at O–H and loses Me as CH₄", "what_changes": "the rest of the precursor", "about": "These values are gathered from the members' own records, and the series may have further members that aren't given here. A pair of members is compared in the methods that have both. The methods disagree on it if two put it in opposite orders, each by more than any stated margin, and it's otherwise too close to tell if one is within that margin. Signs are counted likewise. A percentage is null where the mean size is within the margin. Agreement between methods doesn't show that they're right.", "quantities": [{"quantity": "the barrier from the lowest earlier minimum on the surface to the saddle, in eV", "methods_and_checks": ["Plane-wave PAW DFT on slabs in VASP 6.6.1, with no zero-point terms. A learned potential proposed the structures, r²SCAN+rVV10 converged them, and any other method is a single point on those. This sort of step missed our check against measurements. Against 4 measured apparent activation energies, of silanes with silica's OH and of water with Al–CH₃, with zero-point terms added, r²SCAN+rVV10 was off by 0.27 eV on average (31% of their mean size), and too low in 2. On the same structures the error was 0.26 eV (30%) in HSE06-D3(BJ), 0.28 eV (33%) in rev-vdW-DF2, 0.48 eV (56%) in RPBE. Of 5 differences over 0.3 eV between those cases, r²SCAN+rVV10 had the right sign in 3, and was off by 0.45 eV (55%) on average. One reference was measured in supercritical CO₂, and one is our slope through two measured rates. No barrier of a metal precursor, or on a nitride, was checked. As a rough test of energies, one molecule's ligand exchanges in r²SCAN+rVV10 released this share of a whole cycle's measured heat, which includes the film's condensation: 72% for Al₂O₃. These checks, and any counts of repeated searches, are from calculations in our DFT code, another code. On our DFT code's structures for 81 cases, VASP's barriers and energies differed from that code's by a mean 0.016 eV in r²SCAN+rVV10 (1.4% of their mean size), by 0.009 eV or less in HSE06-D3(BJ) and RPBE (under 1%), and by 0.031 eV in rev-vdW-DF2 (3%). In the 38 quickest of 64 cases that were repeated whole, r²SCAN+rVV10's values differed by a median 0.013 eV (1%). But three of those searches ended with another path or site, and had values up to fourfold, or 1.5 eV, apart. RPBE has no dispersion term, so can put a state that dispersion binds, as it does a large adsorbed molecule, far too high. The methods' agreement is therefore also counted without it. A value “on a cluster” is a hybrid's on the slab, corrected to the named method on a cluster that is cut from it, and so isn't independent of that hybrid's."], "members": [{"member": "AlMeCl₂ monomer", "r²SCAN+rVV10": 0.65, "CCSD(T) on a cluster": 0.83, "HSE06-D3(BJ)": 0.7, "rev-vdW-DF2": 0.65, "RPBE": 0.81, "ωB97M-V on a cluster": 0.82}, {"member": "Al₂Me₆", "r²SCAN+rVV10": 0.5, "HSE06-D3(BJ)": 0.56, "rev-vdW-DF2": 0.53, "RPBE": 0.84, "ωB97M-V on a cluster": 0.65}], "agreement": {"margin": 0.03, "all methods but CCSD(T) on a cluster and RPBE and ωB97M-V on a cluster": {"on_each_member's_sign": {"agree": 2, "disagree": 0}, "on_each_pair's_order": {"agree": 1, "disagree": 0}}, "all methods": {"on_each_member's_sign": {"agree": 2, "disagree": 0}, "on_each_pair's_order": {"agree": 0, "disagree": 0, "too_close_to_tell": 1}}, "HSE06-D3(BJ) against r²SCAN+rVV10": {"on_each_member's_sign": {"agree": 2, "disagree": 0}, "on_each_pair's_order": {"agree": 1, "disagree": 0}, "mean_difference": 0.055, "mean_absolute_difference_as_percent_of_the_mean_size": 9.6, "mean_absolute_difference_in_changes_between_members_as_percent_of_their_mean_size": 6.7}, "rev-vdW-DF2 against r²SCAN+rVV10": {"on_each_member's_sign": {"agree": 2, "disagree": 0}, "on_each_pair's_order": {"agree": 1, "disagree": 0}, "mean_difference": 0.015, "mean_absolute_difference_as_percent_of_the_mean_size": 2.6, "mean_absolute_difference_in_changes_between_members_as_percent_of_their_mean_size": 20.0}, "RPBE against r²SCAN+rVV10": {"on_each_member's_sign": {"agree": 2, "disagree": 0}, "on_each_pair's_order": {"agree": 0, "disagree": 0, "too_close_to_tell": 1}, "mean_difference": 0.25, "mean_absolute_difference_as_percent_of_the_mean_size": 43.5, "mean_absolute_difference_in_changes_between_members_as_percent_of_their_mean_size": 120.0}, "ωB97M-V on a cluster against r²SCAN+rVV10": {"on_each_member's_sign": {"agree": 2, "disagree": 0}, "on_each_pair's_order": {"agree": 1, "disagree": 0}, "mean_difference": 0.16, "mean_absolute_difference_as_percent_of_the_mean_size": 27.8, "mean_absolute_difference_in_changes_between_members_as_percent_of_their_mean_size": 13.3}}}, {"quantity": "the largest rise on the whole way from the reactants to the products, any desorption included, in eV", "methods_and_checks": ["Plane-wave PAW DFT on slabs in VASP 6.6.1, with no zero-point terms. A learned potential proposed the structures, r²SCAN+rVV10 converged them, and any other method is a single point on those. This sort of step missed our check against measurements. Against 4 measured apparent activation energies, of silanes with silica's OH and of water with Al–CH₃, with zero-point terms added, r²SCAN+rVV10 was off by 0.27 eV on average (31% of their mean size), and too low in 2. On the same structures the error was 0.26 eV (30%) in HSE06-D3(BJ), 0.28 eV (33%) in rev-vdW-DF2, 0.48 eV (56%) in RPBE. Of 5 differences over 0.3 eV between those cases, r²SCAN+rVV10 had the right sign in 3, and was off by 0.45 eV (55%) on average. One reference was measured in supercritical CO₂, and one is our slope through two measured rates. No barrier of a metal precursor, or on a nitride, was checked. As a rough test of energies, one molecule's ligand exchanges in r²SCAN+rVV10 released this share of a whole cycle's measured heat, which includes the film's condensation: 72% for Al₂O₃. These checks, and any counts of repeated searches, are from calculations in our DFT code, another code. On our DFT code's structures for 81 cases, VASP's barriers and energies differed from that code's by a mean 0.016 eV in r²SCAN+rVV10 (1.4% of their mean size), by 0.009 eV or less in HSE06-D3(BJ) and RPBE (under 1%), and by 0.031 eV in rev-vdW-DF2 (3%). In the 38 quickest of 64 cases that were repeated whole, r²SCAN+rVV10's values differed by a median 0.013 eV (1%). But three of those searches ended with another path or site, and had values up to fourfold, or 1.5 eV, apart. RPBE has no dispersion term, so can put a state that dispersion binds, as it does a large adsorbed molecule, far too high. The methods' agreement is therefore also counted without it. A value “on a cluster” is a hybrid's on the slab, corrected to the named method on a cluster that is cut from it, and so isn't independent of that hybrid's."], "members": [{"member": "AlMeCl₂ monomer", "r²SCAN+rVV10": 0.65, "CCSD(T) on a cluster": 0.83, "HSE06-D3(BJ)": 0.7, "rev-vdW-DF2": 0.65, "RPBE": 0.81, "ωB97M-V on a cluster": 0.82}, {"member": "Al₂Me₆", "r²SCAN+rVV10": 0.5, "HSE06-D3(BJ)": 0.56, "rev-vdW-DF2": 0.53, "RPBE": 1.15, "ωB97M-V on a cluster": 0.65}], "agreement": {"margin": 0.03, "all methods but CCSD(T) on a cluster and RPBE and ωB97M-V on a cluster": {"on_each_member's_sign": {"agree": 2, "disagree": 0}, "on_each_pair's_order": {"agree": 1, "disagree": 0}}, "all methods": {"on_each_member's_sign": {"agree": 2, "disagree": 0}, "on_each_pair's_order": {"agree": 0, "disagree": 1}}, "HSE06-D3(BJ) against r²SCAN+rVV10": {"on_each_member's_sign": {"agree": 2, "disagree": 0}, "on_each_pair's_order": {"agree": 1, "disagree": 0}, "mean_difference": 0.055, "mean_absolute_difference_as_percent_of_the_mean_size": 9.6, "mean_absolute_difference_in_changes_between_members_as_percent_of_their_mean_size": 6.7}, "rev-vdW-DF2 against r²SCAN+rVV10": {"on_each_member's_sign": {"agree": 2, "disagree": 0}, "on_each_pair's_order": {"agree": 1, "disagree": 0}, "mean_difference": 0.015, "mean_absolute_difference_as_percent_of_the_mean_size": 2.6, "mean_absolute_difference_in_changes_between_members_as_percent_of_their_mean_size": 20.0}, "RPBE against r²SCAN+rVV10": {"on_each_member's_sign": {"agree": 2, "disagree": 0}, "on_each_pair's_order": {"agree": 0, "disagree": 1}, "mean_difference": 0.405, "mean_absolute_difference_as_percent_of_the_mean_size": 70.4, "mean_absolute_difference_in_changes_between_members_as_percent_of_their_mean_size": 326.7}, "ωB97M-V on a cluster against r²SCAN+rVV10": {"on_each_member's_sign": {"agree": 2, "disagree": 0}, "on_each_pair's_order": {"agree": 1, "disagree": 0}, "mean_difference": 0.16, "mean_absolute_difference_as_percent_of_the_mean_size": 27.8, "mean_absolute_difference_in_changes_between_members_as_percent_of_their_mean_size": 13.3}}}, {"quantity": "the saddle's energy from the gas, in eV", "methods_and_checks": ["Plane-wave PAW DFT on slabs in VASP 6.6.1, with no zero-point terms. A learned potential proposed the structures, r²SCAN+rVV10 converged them, and any other method is a single point on those. This sort of step missed our check against measurements. Against 4 measured apparent activation energies, of silanes with silica's OH and of water with Al–CH₃, with zero-point terms added, r²SCAN+rVV10 was off by 0.27 eV on average (31% of their mean size), and too low in 2. On the same structures the error was 0.26 eV (30%) in HSE06-D3(BJ), 0.28 eV (33%) in rev-vdW-DF2, 0.48 eV (56%) in RPBE. Of 5 differences over 0.3 eV between those cases, r²SCAN+rVV10 had the right sign in 3, and was off by 0.45 eV (55%) on average. One reference was measured in supercritical CO₂, and one is our slope through two measured rates. No barrier of a metal precursor, or on a nitride, was checked. As a rough test of energies, one molecule's ligand exchanges in r²SCAN+rVV10 released this share of a whole cycle's measured heat, which includes the film's condensation: 72% for Al₂O₃. These checks, and any counts of repeated searches, are from calculations in our DFT code, another code. On our DFT code's structures for 81 cases, VASP's barriers and energies differed from that code's by a mean 0.016 eV in r²SCAN+rVV10 (1.4% of their mean size), by 0.009 eV or less in HSE06-D3(BJ) and RPBE (under 1%), and by 0.031 eV in rev-vdW-DF2 (3%). In the 38 quickest of 64 cases that were repeated whole, r²SCAN+rVV10's values differed by a median 0.013 eV (1%). But three of those searches ended with another path or site, and had values up to fourfold, or 1.5 eV, apart. RPBE has no dispersion term, so can put a state that dispersion binds, as it does a large adsorbed molecule, far too high. The methods' agreement is therefore also counted without it. A value “on a cluster” is a hybrid's on the slab, corrected to the named method on a cluster that is cut from it, and so isn't independent of that hybrid's."], "members": [{"member": "AlMeCl₂ monomer", "r²SCAN+rVV10": -0.98, "CCSD(T) on a cluster": -0.79, "HSE06-D3(BJ)": -0.95, "rev-vdW-DF2": -0.81, "RPBE": 0.08, "ωB97M-V on a cluster": -0.82}, {"member": "Al₂Me₆", "r²SCAN+rVV10": -0.17, "HSE06-D3(BJ)": -0.19, "rev-vdW-DF2": -0.05, "RPBE": 1.15, "ωB97M-V on a cluster": -0.19}], "agreement": {"margin": 0.03, "all methods but CCSD(T) on a cluster and RPBE and ωB97M-V on a cluster": {"on_each_member's_sign": {"agree": 2, "disagree": 0}, "on_each_pair's_order": {"agree": 1, "disagree": 0}}, "all methods": {"on_each_member's_sign": {"agree": 0, "disagree": 2}, "on_each_pair's_order": {"agree": 1, "disagree": 0}}, "HSE06-D3(BJ) against r²SCAN+rVV10": {"on_each_member's_sign": {"agree": 2, "disagree": 0}, "on_each_pair's_order": {"agree": 1, "disagree": 0}, "mean_difference": 0.005, "mean_absolute_difference_as_percent_of_the_mean_size": 4.3, "mean_absolute_difference_in_changes_between_members_as_percent_of_their_mean_size": 6.2}, "rev-vdW-DF2 against r²SCAN+rVV10": {"on_each_member's_sign": {"agree": 2, "disagree": 0}, "on_each_pair's_order": {"agree": 1, "disagree": 0}, "mean_difference": 0.145, "mean_absolute_difference_as_percent_of_the_mean_size": 25.2, "mean_absolute_difference_in_changes_between_members_as_percent_of_their_mean_size": 6.2}, "RPBE against r²SCAN+rVV10": {"on_each_member's_sign": {"agree": 0, "disagree": 2}, "on_each_pair's_order": {"agree": 1, "disagree": 0}, "mean_difference": 1.19, "mean_absolute_difference_as_percent_of_the_mean_size": 207.0, "mean_absolute_difference_in_changes_between_members_as_percent_of_their_mean_size": 32.1}, "ωB97M-V on a cluster against r²SCAN+rVV10": {"on_each_member's_sign": {"agree": 2, "disagree": 0}, "on_each_pair's_order": {"agree": 1, "disagree": 0}, "mean_difference": 0.07, "mean_absolute_difference_as_percent_of_the_mean_size": 15.7, "mean_absolute_difference_in_changes_between_members_as_percent_of_their_mean_size": 22.2}}}, {"quantity": "the adsorption energy, in eV", "methods_and_checks": ["Plane-wave PAW DFT on slabs in VASP 6.6.1, with no zero-point terms. A learned potential proposed the structures, r²SCAN+rVV10 converged them, and any other method is a single point on those. This sort of step missed our check against measurements. Against 4 measured apparent activation energies, of silanes with silica's OH and of water with Al–CH₃, with zero-point terms added, r²SCAN+rVV10 was off by 0.27 eV on average (31% of their mean size), and too low in 2. On the same structures the error was 0.26 eV (30%) in HSE06-D3(BJ), 0.28 eV (33%) in rev-vdW-DF2, 0.48 eV (56%) in RPBE. Of 5 differences over 0.3 eV between those cases, r²SCAN+rVV10 had the right sign in 3, and was off by 0.45 eV (55%) on average. One reference was measured in supercritical CO₂, and one is our slope through two measured rates. No barrier of a metal precursor, or on a nitride, was checked. As a rough test of energies, one molecule's ligand exchanges in r²SCAN+rVV10 released this share of a whole cycle's measured heat, which includes the film's condensation: 72% for Al₂O₃. These checks, and any counts of repeated searches, are from calculations in our DFT code, another code. On our DFT code's structures for 81 cases, VASP's barriers and energies differed from that code's by a mean 0.016 eV in r²SCAN+rVV10 (1.4% of their mean size), by 0.009 eV or less in HSE06-D3(BJ) and RPBE (under 1%), and by 0.031 eV in rev-vdW-DF2 (3%). In the 38 quickest of 64 cases that were repeated whole, r²SCAN+rVV10's values differed by a median 0.013 eV (1%). But three of those searches ended with another path or site, and had values up to fourfold, or 1.5 eV, apart. RPBE has no dispersion term, so can put a state that dispersion binds, as it does a large adsorbed molecule, far too high. The methods' agreement is therefore also counted without it. A value “on a cluster” is a hybrid's on the slab, corrected to the named method on a cluster that is cut from it, and so isn't independent of that hybrid's."], "members": [{"member": "AlMeCl₂ monomer", "r²SCAN+rVV10": -1.64, "CCSD(T) on a cluster": -1.63, "HSE06-D3(BJ)": -1.65, "rev-vdW-DF2": -1.46, "RPBE": -0.73, "ωB97M-V on a cluster": -1.64}, {"member": "Al₂Me₆", "r²SCAN+rVV10": -0.67, "HSE06-D3(BJ)": -0.75, "rev-vdW-DF2": -0.58, "RPBE": 0.31, "ωB97M-V on a cluster": -0.75}], "agreement": {"margin": 0.03, "all methods but CCSD(T) on a cluster and RPBE and ωB97M-V on a cluster": {"on_each_member's_sign": {"agree": 2, "disagree": 0}, "on_each_pair's_order": {"agree": 1, "disagree": 0}}, "all methods": {"on_each_member's_sign": {"agree": 1, "disagree": 1}, "on_each_pair's_order": {"agree": 1, "disagree": 0}}, "HSE06-D3(BJ) against r²SCAN+rVV10": {"on_each_member's_sign": {"agree": 2, "disagree": 0}, "on_each_pair's_order": {"agree": 1, "disagree": 0}, "mean_difference": -0.045, "mean_absolute_difference_as_percent_of_the_mean_size": 3.9, "mean_absolute_difference_in_changes_between_members_as_percent_of_their_mean_size": 7.2}, "rev-vdW-DF2 against r²SCAN+rVV10": {"on_each_member's_sign": {"agree": 2, "disagree": 0}, "on_each_pair's_order": {"agree": 1, "disagree": 0}, "mean_difference": 0.135, "mean_absolute_difference_as_percent_of_the_mean_size": 11.7, "mean_absolute_difference_in_changes_between_members_as_percent_of_their_mean_size": 9.3}, "RPBE against r²SCAN+rVV10": {"on_each_member's_sign": {"agree": 1, "disagree": 1}, "on_each_pair's_order": {"agree": 1, "disagree": 0}, "mean_difference": 0.945, "mean_absolute_difference_as_percent_of_the_mean_size": 81.8, "mean_absolute_difference_in_changes_between_members_as_percent_of_their_mean_size": 7.2}, "ωB97M-V on a cluster against r²SCAN+rVV10": {"on_each_member's_sign": {"agree": 2, "disagree": 0}, "on_each_pair's_order": {"agree": 1, "disagree": 0}, "mean_difference": -0.04, "mean_absolute_difference_as_percent_of_the_mean_size": 3.5, "mean_absolute_difference_in_changes_between_members_as_percent_of_their_mean_size": 8.2}}}, {"quantity": "the reaction energy, in eV", "methods_and_checks": ["Plane-wave PAW DFT on slabs in VASP 6.6.1, with no zero-point terms. A learned potential proposed the structures, r²SCAN+rVV10 converged them, and any other method is a single point on those. This sort of step missed our check against measurements. Against 4 measured apparent activation energies, of silanes with silica's OH and of water with Al–CH₃, with zero-point terms added, r²SCAN+rVV10 was off by 0.27 eV on average (31% of their mean size), and too low in 2. On the same structures the error was 0.26 eV (30%) in HSE06-D3(BJ), 0.28 eV (33%) in rev-vdW-DF2, 0.48 eV (56%) in RPBE. Of 5 differences over 0.3 eV between those cases, r²SCAN+rVV10 had the right sign in 3, and was off by 0.45 eV (55%) on average. One reference was measured in supercritical CO₂, and one is our slope through two measured rates. No barrier of a metal precursor, or on a nitride, was checked. As a rough test of energies, one molecule's ligand exchanges in r²SCAN+rVV10 released this share of a whole cycle's measured heat, which includes the film's condensation: 72% for Al₂O₃. These checks, and any counts of repeated searches, are from calculations in our DFT code, another code. On our DFT code's structures for 81 cases, VASP's barriers and energies differed from that code's by a mean 0.016 eV in r²SCAN+rVV10 (1.4% of their mean size), by 0.009 eV or less in HSE06-D3(BJ) and RPBE (under 1%), and by 0.031 eV in rev-vdW-DF2 (3%). In the 38 quickest of 64 cases that were repeated whole, r²SCAN+rVV10's values differed by a median 0.013 eV (1%). But three of those searches ended with another path or site, and had values up to fourfold, or 1.5 eV, apart. RPBE has no dispersion term, so can put a state that dispersion binds, as it does a large adsorbed molecule, far too high. The methods' agreement is therefore also counted without it. A value “on a cluster” is a hybrid's on the slab, corrected to the named method on a cluster that is cut from it, and so isn't independent of that hybrid's."], "members": [{"member": "AlMeCl₂ monomer", "r²SCAN+rVV10": -2.93, "HSE06-D3(BJ)": -2.83, "rev-vdW-DF2": -2.68, "RPBE": -2.07}, {"member": "Al₂Me₆", "note": "In RPBE another of its products lies lower.", "r²SCAN+rVV10": -2.7, "HSE06-D3(BJ)": -2.73, "rev-vdW-DF2": -2.53, "RPBE": -1.54}], "agreement": {"margin": 0.03, "all methods but RPBE": {"on_each_member's_sign": {"agree": 2, "disagree": 0}, "on_each_pair's_order": {"agree": 1, "disagree": 0}}, "all methods": {"on_each_member's_sign": {"agree": 2, "disagree": 0}, "on_each_pair's_order": {"agree": 1, "disagree": 0}}, "HSE06-D3(BJ) against r²SCAN+rVV10": {"on_each_member's_sign": {"agree": 2, "disagree": 0}, "on_each_pair's_order": {"agree": 1, "disagree": 0}, "mean_difference": 0.035, "mean_absolute_difference_as_percent_of_the_mean_size": 2.3, "mean_absolute_difference_in_changes_between_members_as_percent_of_their_mean_size": 56.5}, "rev-vdW-DF2 against r²SCAN+rVV10": {"on_each_member's_sign": {"agree": 2, "disagree": 0}, "on_each_pair's_order": {"agree": 1, "disagree": 0}, "mean_difference": 0.21, "mean_absolute_difference_as_percent_of_the_mean_size": 7.5, "mean_absolute_difference_in_changes_between_members_as_percent_of_their_mean_size": 34.8}, "RPBE against r²SCAN+rVV10": {"on_each_member's_sign": {"agree": 2, "disagree": 0}, "on_each_pair's_order": {"agree": 1, "disagree": 0}, "mean_difference": 1.01, "mean_absolute_difference_as_percent_of_the_mean_size": 35.9, "mean_absolute_difference_in_changes_between_members_as_percent_of_their_mean_size": 130.4}}}]}